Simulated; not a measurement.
{"formula": "MnFe6Ge6", "space_group": "P6/mmm", "property": "Raman spectrum", "method": {"name": "harmonic modes at Γ, from force constants by displacements in r²SCAN", "program": "The DFT code, with our own scripts for the modes and their symmetries", "known_error": "In our tests on 8 metals, half of 23 measured Raman lines were met within 2.1%, but three were 13 to 15% off."}, "notes": ["Only a few kinds of bond are examined in naming a mode's motion, so it may also stretch others.", "The lines' areas aren't calculated.", "Scattering by magnons is left out.", "The k-points can move a metal's low modes far: in our tests a denser mesh raised one by half in one metal, and made a large imaginary one real in another.", "The remaining notes are on the crystal's structure and ground state.", "r²SCAN puts the magnetic metals Cr, Fe and Co too low in energy beside many of their compounds, so one that has been made can seem unstable, most of all where that element is among its competing phases.", "r²SCAN can give a metal moments that are too large, or that the real one lacks, and can choose the wrong order."], "caution": "Some of these results are doubtful; see the notes after them.", "structure": {"cell": {"a": 5.012, "c": 8.121}, "sites": [["Mn", "1a", 0, 0, 0], ["Fe", "6i", 0.5, 0, 0.2484], ["Ge", "2c", "1/3", "2/3", 0], ["Ge", "2d", "1/3", "2/3", 0.5], ["Ge", "2e", 0, 0, 0.3383]], "relaxed_in": "r²SCAN", "starting_structure": "a calculated one, made by putting other elements into a structure from the Materials Project or the Crystallography Open Database and relaxing it with the learned potential PET-OMat"}, "values": {"lines_allowed_by_symmetry": 8, "strongest_line_cm-1": null, "strongest_line_percent_of_area": null, "strongest_line_efficiency_1e-9_per_cm_per_sr": null, "total_efficiency_1e-9_per_cm_per_sr": null, "lines": [{"frequency_cm-1": 105, "symmetry": "E1g", "kinetic_energy_and_motion": "Fe 64%, Ge 36%"}, {"frequency_cm-1": 129, "symmetry": "E2g", "kinetic_energy_and_motion": "Ge 81%, Fe 19%; stretches Ge–Ge"}, {"frequency_cm-1": 168, "symmetry": "E2g", "kinetic_energy_and_motion": "Ge 100%; stretches Ge–Ge"}, {"frequency_cm-1": 173, "symmetry": "E1g", "kinetic_energy_and_motion": "Fe 51%, Ge 49%"}, {"frequency_cm-1": 189, "symmetry": "A1g", "kinetic_energy_and_motion": "Ge 96%; stretches Ge–Ge"}, {"frequency_cm-1": 242, "symmetry": "A1g", "kinetic_energy_and_motion": "Fe 96%; stretches Fe–Ge"}, {"frequency_cm-1": 254, "symmetry": "E1g", "kinetic_energy_and_motion": "Fe 85%, Ge 15%; stretches Fe–Ge"}, {"frequency_cm-1": 271, "symmetry": "E2g", "kinetic_energy_and_motion": "Fe 81%, Ge 19%; stretches Fe–Ge"}], "optical_modes_by_where_symmetry_allows_them": {"Raman": "2A1g + 3E1g + 3E2g", "infrared": "4A2u + 5E1u", "neither Raman nor infrared": "3B1g + B1u + B2g + B2u + E2u"}}, "ground_state": {"method": "r²SCAN", "program": "dft", "energy_above_hull_meV_per_atom": 37, "magnetic_order": "ferromagnetic"}, "notes_on_the_results": {"notes": ["In r²SCAN the crystal has no gap, so any laser would be in resonance.", "A separate calculation of its harmonic spectrum, by frozen waves, found no imaginary mode at its own wavevectors."]}, "run_times": {"this_property": ["r²SCAN finite-difference Γ-point phonons with their ground state (13 atoms, 600 k-points, spin-polarised): 7.4 min on 16 vCPUs (AMD EPYC)."]}}